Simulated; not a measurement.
{"molecule": "RuCl(CO)", "what": "How carbonylchlororuthenium ionises, takes up an electron and breaks into ions, in the gas", "formula": "CClORu", "ligands": {"CO": "carbonyl"}, "about": "Each species is calculated as one molecule in vacuum, in its lowest form found. Molecules are chosen to fill series, and some have never been made.", "series": ["The ions of MCl(CO), in the gas", "The ions of Ru(CO)X, in the gas", "The ions of RuClₙ(CO), in the gas", "The ions of RuCl(CO)ₙ, in the gas", "Ions by the loss of Cl from MCl(CO), in the gas", "Ions by the loss of X from Ru(CO)X, in the gas", "Ions by the loss of Cl from RuCl(CO)ₙ, in the gas", "Ions by the loss of CO from MCl(CO), in the gas", "Ions by the loss of CO from Ru(CO)X, in the gas", "Ions by the loss of CO from RuClₙ(CO), in the gas", "Ions by the loss of CO from RuCl(CO)ₙ, in the gas"], "method": {"program": "PySCF 2.15.1, with density fitting. Our own code converges most of its orbitals, by direct minimisation, moves the atoms, and does some of its sums in a faster order.", "structures": "Relaxed in ωB97X-D3(BJ) and def2-TZVP (def2-SVP on C and H past 12 atoms), with core potentials beyond Kr, and with diffuse s and p functions for an anion. Differences of its forces gave the harmonic vibrations. Hirshfeld's charges and spins rest on spherical, spin-restricted Hartree–Fock atoms in their ground configurations, with fractional fillings.", "search": "A neutral's shapes, conformers and spins were searched with the learned potential OrbMol-v2, and then with DFT. Each ion was relaxed in its likely spins, first in def2-SVP, from the neutral's structure, from forms that the potential proposed and, with up to 8 atoms, from stretched and bent ones. It's the lowest form that any start reached, even if its bonds changed. Other isomers weren't searched for, and may lie lower.", "energies": "Differences of single points on those structures, with all electrons and scalar relativity (X2C), in x2c-TZVPPall with diffuse s, p and d functions (on H, x2c-TZVPall with a diffuse s). Each electronic state is the lowest found in ωB97X-D3(BJ), and the other methods start from it. Open shells are unrestricted, and so is a singlet where that was found to lower it. The main method is ωB97M-V, whose VV10 term is added after convergence, and B2GP-PLYP is a double hybrid. Each species has the spin that is lowest in ωB97M-V, unless all three other functionals put another lower. PBE0, and r²SCAN more so, tend to spread a hole or an extra electron too widely, which makes such ions too stable. An anion counts only if it holds its electron, in ωB97M-V and at its own structure, since the energy of one that doesn't depends on the basis.", "CCSD(T)": "On BHandHLYP's determinant of the same state, in x2c-QZVPPall with diffuse s to f functions (on H, x2c-TZVPPall with diffuse s and p). The empty orbitals are cut to the natural ones with fillings over about 10⁻⁴, and MP2 adds the rest. The valence is correlated, with the outer core of groups 1 to 12 and the filled d shell of groups 13 and 14. It isn't extrapolated to a complete basis.", "shared_terms": "Every method's value includes the same spin–orbit shift, from two-component X2C with Boettger's screening, in a split-valence basis, with 30% exact and 70% non-collinear Slater exchange, whose spin part is scaled where a transition metal's spin would otherwise change. In tests that scaling itself lowered a state by up to 0.14 eV (2% of an ionisation energy), and which states had it isn't recorded. The shift can also miss much of a degenerate level's lowering, which matters most in small radicals of heavy metals. Adiabatic values and thresholds are for 0 K, with the same unscaled zero-point energies. Vertical ones have none. An affinity is positive where the anion lies below the neutral.", "neutrals_whose_search_was_refined_in_PBE0-D3(BJ)_in_dft": ["RuCl", "CO"]}, "checks_against_measurements": ["On 24 measured vertical ionisation energies of transition metals' compounds (d⁰ and d¹⁰ halides and oxides, metallocenes and two carbonyls), ωB97M-V is off by a mean of 0.22 eV (2.3%), which passes the limit of 5% that was set beforehand, as do its trends. It had no case like this one, so this counts as unchecked.", "On 23 measured adiabatic ionisation energies of transition metals' compounds (small oxides, carbonyls, Cp compounds and three monofluorides), ωB97M-V is off by a mean of 0.22 eV (2.9%), which passes the limit of 5% that was set beforehand, as do its trends. It had no case like this one, so this counts as unchecked.", "On 36 measured adiabatic electron affinities of transition metals' compounds (mostly oxides and carbonyls, with only two halides), ωB97M-V is off by a mean of 0.20 eV (9.8%), which passes the limit of 12% that was set beforehand, as do its trends. It had no case like this one, so this counts as unchecked.", "On 14 measured vertical detachment energies (two thirds of them of metal halides' closed-shell anions), ωB97M-V is off by a mean of 0.13 eV (2.7%), but that is too few to judge. It gave no value for 1 more. Its mean signed error is -2.0%, and its largest is 0.22 eV. Its differences between related molecules are 17% off, and 5 of the 5 that are clearly not zero have the right sign. The other methods' mean errors are PBE0-D3(BJ) 11.1% on 14, r²SCAN-D4 15.0% on 14, B2GP-PLYP-D3(BJ) 5.4% on 14, CCSD(T) 1.2% on 14.", "On 16 measured thresholds of dissociative ionisation (of halomethanes, three hydrides and three carbonyls), ωB97M-V is off by a mean of 0.25 eV (2.1%), which passes the limit of 3% that was set beforehand, as do its trends. It had no case like this one, so this counts as unchecked.", "Vertical affinities and the other thresholds have no check of their own."], "check_of_the_search": "120 of these molecules, of up to 25 atoms, were drawn at random and calculated again from other starts, with twice the search. Of 63 main-group ones, 59 kept their ionisation energies and adiabatic affinity within 0.05 eV (about 0.5% of an ionisation energy), and in 1 a value changed by over 0.2 eV or only one search found the ion. Of 57 with a transition metal, 54 kept their ionisation energies and adiabatic affinity within 0.05 eV (about 0.5% of an ionisation energy), and in none a value changed by over 0.2 eV or only one search found the ion.", "check_in_a_second_code": "Psi4 1.11 repeated ωB97M-V's single points for 56 small molecules drawn at random, from its own first guess and with no search for the electronic state. Of 99 adiabatic ionisation energies and affinities, 88 agree within 0.02 eV (about 0.2% of an ionisation energy, or 1% of an affinity), and 9 differ by over 0.1 eV. In 8 of those Psi4's total energies are the higher, as they would be if it stopped in a higher state. The median difference is 0.3 meV. ", "doubts": ["Some of these results are doubtful; see the notes after them."], "ionisation": {"vertical_ionisation_energy": {"eV": {"ωB97M-V": 9.38, "PBE0-D3(BJ)": 9.31, "r²SCAN-D4": 9.29, "B2GP-PLYP-D3(BJ)": 9.4, "CCSD(T)": 9.39}, "agreement": "They agree on its sign, and span 0.11 eV (1% of ωB97M-V's).", "of_which_eV": {"spin–orbit": -0.04}}, "adiabatic_ionisation_energy": {"eV": {"ωB97M-V": 8.45, "PBE0-D3(BJ)": 8.55, "r²SCAN-D4": 8.51, "B2GP-PLYP-D3(BJ)": 8.6, "CCSD(T)": 8.63}, "agreement": "They agree on its sign, and span 0.18 eV (2% of ωB97M-V's).", "of_which_eV": {"zero-point": 0.02, "spin–orbit": 0.0}}, "the_ion's_relaxation_from_the_neutral's_structure_in_ωB97M-V_eV": -0.99, "the_orbital_that_is_emptied_in_ωB97M-V": {"percent_on": {"Ru 4d": 45, "Cl 3p": 43, "O 2p": 5, "C 2p": 5}, "rms_radius_Å": 1.9, "without_that_electron_it_is_a": "quintet"}}, "attachment": {"vertical_electron_affinity": {"eV": {"ωB97M-V": 2.25, "PBE0-D3(BJ)": 2.25, "r²SCAN-D4": 2.35, "B2GP-PLYP-D3(BJ)": 2.46, "CCSD(T)": 2.3}, "agreement": "They agree on its sign, and span 0.21 eV (9% of ωB97M-V's).", "of_which_eV": {"spin–orbit": 0.02}}, "adiabatic_electron_affinity": {"eV": {"ωB97M-V": 2.43, "PBE0-D3(BJ)": 2.45, "r²SCAN-D4": 2.58, "B2GP-PLYP-D3(BJ)": 2.7, "CCSD(T)": 2.53}, "agreement": "They agree on its sign, and span 0.27 eV (11% of ωB97M-V's).", "of_which_eV": {"zero-point": 0.0, "spin–orbit": 0.02}}, "anion's_vertical_detachment_energy": {"eV": {"ωB97M-V": 2.7, "PBE0-D3(BJ)": 2.66, "r²SCAN-D4": 2.76, "B2GP-PLYP-D3(BJ)": 2.87, "CCSD(T)": 2.71}, "agreement": "They agree on its sign, and span 0.21 eV (8% of ωB97M-V's).", "of_which_eV": {"spin–orbit": 0.02}}, "the_ion's_relaxation_from_the_neutral's_structure_in_ωB97M-V_eV": -0.18, "the_extra_electron's_orbital_in_the_relaxed_anion_in_ωB97M-V": {"percent_on": {"Ru 4d": 100}, "rms_radius_Å": 1.1, "without_that_electron_it_is_a": "quartet"}}, "breaking": {"a_threshold_is": "The least energy that an electron has to bring, for two parts at rest in their lowest forms. An ion can appear later than that, since no barrier or rate of breaking is calculated, and attachment happens only at the molecule's resonances, which aren't calculated either. A negative threshold means that the step gives out energy. To break a bond into neutrals or an ion pair, an electron usually has to excite the molecule first, which can take several eV more than the energy given. Only the breaks that are listed were calculated, and another, such as one within a ligand or the loss of H2 or HX, may need less.", "breaks": [{"parts": [{"species": "Ru(CO)", "name": "carbonylruthenium", "spins": {"Ru(CO)": "triplet", "Ru(CO)⁺": "quartet", "Ru(CO)⁻": "doublet"}, "in_ωB97M-V_eV": {"adiabatic ionisation energy": 7.4, "adiabatic electron affinity": 0.92}}, {"species": "Cl", "name": "chlorine atom", "spins": {"Cl": "doublet", "Cl⁺": "triplet", "Cl⁻": "singlet"}, "in_ωB97M-V_eV": {"adiabatic ionisation energy": 12.99, "adiabatic electron affinity": 3.59}}], "thresholds": [{"bond dissociation energy at 0 K": "RuCl(CO) → Ru(CO) + Cl", "eV": {"ωB97M-V": 3.57, "PBE0-D3(BJ)": 3.59, "r²SCAN-D4": 3.61, "B2GP-PLYP-D3(BJ)": 3.45, "CCSD(T)": 3.63}, "agreement": "They agree on its sign, and span 0.18 eV (5% of ωB97M-V's).", "of_which_eV": {"zero-point": -0.03, "spin–orbit": -0.05}}, {"dissociative ionisation": "e⁻ + RuCl(CO) → Ru(CO)⁺ + Cl + 2 e⁻", "eV": {"ωB97M-V": 10.97, "PBE0-D3(BJ)": 11.18, "r²SCAN-D4": 11.41, "B2GP-PLYP-D3(BJ)": 11.14, "CCSD(T)": 11.16}, "agreement": "They agree on its sign, and span 0.44 eV (4% of ωB97M-V's).", "of_which_eV": {"zero-point": -0.03, "spin–orbit": -0.03}, "dissociation_energy_of_RuCl(CO)⁺_into_these_in_ωB97M-V_eV": 2.52}, {"dissociative ionisation": "e⁻ + RuCl(CO) → Ru(CO) + Cl⁺ + 2 e⁻", "eV": {"ωB97M-V": 16.56, "PBE0-D3(BJ)": 16.57, "r²SCAN-D4": 16.64, "B2GP-PLYP-D3(BJ)": 16.34, "CCSD(T)": 16.53}, "agreement": "They agree on its sign, and span 0.30 eV (2% of ωB97M-V's).", "of_which_eV": {"zero-point": -0.03, "spin–orbit": -0.02}, "dissociation_energy_of_RuCl(CO)⁺_into_these_in_ωB97M-V_eV": 8.11}, {"dissociative attachment": "e⁻ + RuCl(CO) → Ru(CO)⁻ + Cl", "eV": {"ωB97M-V": 2.66, "PBE0-D3(BJ)": 2.56, "r²SCAN-D4": 2.41, "B2GP-PLYP-D3(BJ)": 2.38, "CCSD(T)": 2.3}, "agreement": "They agree on its sign, and span 0.36 eV (14% of ωB97M-V's).", "of_which_eV": {"zero-point": -0.03, "spin–orbit": -0.06}, "dissociation_energy_of_RuCl(CO)⁻_into_these_in_ωB97M-V_eV": 5.08}, {"dissociative attachment": "e⁻ + RuCl(CO) → Ru(CO) + Cl⁻", "eV": {"ωB97M-V": -0.01, "PBE0-D3(BJ)": 0.07, "r²SCAN-D4": 0.04, "B2GP-PLYP-D3(BJ)": -0.06, "CCSD(T)": 0.11}, "agreement": "They disagree on its sign, and span 0.17 eV.", "of_which_eV": {"zero-point": -0.03, "spin–orbit": -0.01}, "dissociation_energy_of_RuCl(CO)⁻_into_these_in_ωB97M-V_eV": 2.41}, {"ion pair": "e⁻ + RuCl(CO) → Ru(CO)⁺ + Cl⁻ + e⁻", "eV": {"ωB97M-V": 7.38, "PBE0-D3(BJ)": 7.66, "r²SCAN-D4": 7.84, "B2GP-PLYP-D3(BJ)": 7.63, "CCSD(T)": 7.64}, "agreement": "They agree on its sign, and span 0.46 eV (6% of ωB97M-V's).", "of_which_eV": {"zero-point": -0.03, "spin–orbit": 0.01}}]}, {"parts": [{"species": "RuCl", "name": "ruthenium monochloride", "spins": {"RuCl": "quartet", "RuCl⁺": "quintet", "RuCl⁻": "quintet"}, "in_ωB97M-V_eV": {"adiabatic ionisation energy": 8.3, "adiabatic electron affinity": 1.24}}, {"species": "CO", "name": "carbon monoxide", "spins": {"CO": "singlet", "CO⁺": "doublet"}, "in_ωB97M-V_eV": {"adiabatic ionisation energy": 14.21}, "notes": ["No form of CO⁻ was found that holds its electron and lies less than 1 eV above CO, in ωB97X-D3(BJ) and without zero-point energy."]}], "thresholds": [{"bond dissociation energy at 0 K": "RuCl(CO) → RuCl + CO", "eV": {"ωB97M-V": 1.54, "PBE0-D3(BJ)": 2.02, "r²SCAN-D4": 2.27, "B2GP-PLYP-D3(BJ)": 1.95, "CCSD(T)": 1.92}, "agreement": "They agree on its sign, and span 0.73 eV (47% of ωB97M-V's).", "of_which_eV": {"zero-point": -0.07, "spin–orbit": -0.18}}, {"dissociative ionisation": "e⁻ + RuCl(CO) → RuCl⁺ + CO + 2 e⁻", "eV": {"ωB97M-V": 9.84, "PBE0-D3(BJ)": 10.17, "r²SCAN-D4": 10.33, "B2GP-PLYP-D3(BJ)": 10.13, "CCSD(T)": 10.04}, "agreement": "They agree on its sign, and span 0.49 eV (5% of ωB97M-V's).", "of_which_eV": {"zero-point": -0.07, "spin–orbit": -0.02}, "dissociation_energy_of_RuCl(CO)⁺_into_these_in_ωB97M-V_eV": 1.39}, {"dissociative ionisation": "e⁻ + RuCl(CO) → RuCl + CO⁺ + 2 e⁻", "eV": {"ωB97M-V": 15.75, "PBE0-D3(BJ)": 15.99, "r²SCAN-D4": 16.11, "B2GP-PLYP-D3(BJ)": 15.98, "CCSD(T)": 15.92}, "agreement": "They agree on its sign, and span 0.36 eV (2% of ωB97M-V's).", "of_which_eV": {"zero-point": -0.07, "spin–orbit": -0.18}, "dissociation_energy_of_RuCl(CO)⁺_into_these_in_ωB97M-V_eV": 7.3}, {"dissociative attachment": "e⁻ + RuCl(CO) → RuCl⁻ + CO", "eV": {"ωB97M-V": 0.3, "PBE0-D3(BJ)": 0.69, "r²SCAN-D4": 0.76, "B2GP-PLYP-D3(BJ)": 0.56, "CCSD(T)": 0.35}, "agreement": "They agree on its sign, and span 0.46 eV (153% of ωB97M-V's).", "of_which_eV": {"zero-point": -0.08, "spin–orbit": -0.02}, "dissociation_energy_of_RuCl(CO)⁻_into_these_in_ωB97M-V_eV": 2.72}, {"ion pair": "e⁻ + RuCl(CO) → RuCl⁻ + CO⁺ + e⁻", "eV": {"ωB97M-V": 14.51, "PBE0-D3(BJ)": 14.67, "r²SCAN-D4": 14.6, "B2GP-PLYP-D3(BJ)": 14.58, "CCSD(T)": 14.35}, "agreement": "They agree on its sign, and span 0.32 eV (2% of ωB97M-V's).", "of_which_eV": {"zero-point": -0.08, "spin–orbit": -0.02}}]}], "notes": ["In ωB97M-V the lowest dissociative ionisation here is e⁻ + RuCl(CO) → RuCl⁺ + CO + 2 e⁻, at 9.84 eV. It's the lowest in the other methods too.", "In ωB97M-V the lowest dissociative attachment here is e⁻ + RuCl(CO) → Ru(CO) + Cl⁻, at -0.01 eV. It's the lowest in the other methods too."]}, "structures": [{"species": "RuCl(CO)", "spin": "quartet", "⟨S²⟩_in_ωB97M-V": 3.77, "spins_relaxed": ["doublet", "quartet"], "electronic_energies_of_other_low_spins_over_this_one_eV": {"doublet": {"ωB97M-V": 0.14, "PBE0-D3(BJ)": 0.23, "r²SCAN-D4": 0.16, "B2GP-PLYP-D3(BJ)": 0.18}}, "starts_relaxed": {"by the learned potential": 38, "by DFT": 10}, "in_ωB97X-D3(BJ)": {"parts": [{"part": "Ru", "count": 1, "Hirshfeld_charge_e": 0.48, "Hirshfeld_spin": 2.96}, {"part": "Cl", "count": 1, "distances_Å": {"Ru–Cl": 2.306}, "Hirshfeld_charge_e": -0.4, "Hirshfeld_spin": 0.04}, {"part": "CO", "count": 1, "distances_Å": {"Ru–C": 1.913}, "Hirshfeld_charge_e": -0.09, "Hirshfeld_spin": 0.01}], "angles_degrees": {"C–Ru–Cl": [180]}, "zero_point_energy_eV": 0.235, "harmonic_wavenumbers_cm⁻¹": "28 34 357 402 403 435 2132", "atoms_Å": "Ru 0.000 0.000 0.000; Cl 1.471 -1.579 0.814; C -1.227 1.310 -0.664; O -1.958 2.089 -1.056"}}, {"species": "RuCl(CO)⁺", "spin": "triplet", "⟨S²⟩_in_ωB97M-V": 2.01, "spins_relaxed": ["singlet", "triplet", "quintet"], "electronic_energies_of_other_low_spins_over_this_one_eV": {"quintet": {"ωB97M-V": 0.23, "PBE0-D3(BJ)": 0.29, "r²SCAN-D4": 0.39, "B2GP-PLYP-D3(BJ)": 0.25}}, "starts_relaxed": {"by the learned potential": 36, "by DFT": 11}, "in_ωB97X-D3(BJ)": {"parts": [{"part": "Ru", "count": 1, "Hirshfeld_charge_e": 0.82, "Hirshfeld_spin": 1.8}, {"part": "Cl", "count": 1, "distances_Å": {"Ru–Cl": 2.144}, "Hirshfeld_charge_e": 0.0, "Hirshfeld_spin": 0.2}, {"part": "CO", "count": 1, "distances_Å": {"Ru–C": 1.878}, "Hirshfeld_charge_e": 0.18, "Hirshfeld_spin": -0.01}], "angles_degrees": {"C–Ru–Cl": [93]}, "zero_point_energy_eV": 0.258, "harmonic_wavenumbers_cm⁻¹": "113 386 449 463 473 2270", "atoms_Å": "Ru 0.000 0.000 0.000; Cl 1.803 0.241 1.134; C -0.303 1.852 -0.090; O -0.433 2.966 -0.114"}}, {"species": "RuCl(CO)⁻", "spin": "triplet", "⟨S²⟩_in_ωB97M-V": 2.02, "spins_relaxed": ["singlet", "triplet", "quintet"], "electronic_energies_of_other_low_spins_over_this_one_eV": {"singlet": {"ωB97M-V": 0.31, "PBE0-D3(BJ)": 0.35, "r²SCAN-D4": 0.36, "B2GP-PLYP-D3(BJ)": 0.31, "note": "This is a mixture of spins (⟨S²⟩ is 1.00 in ωB97M-V), so the pure singlet's gap may differ much. It's probably about twice as large."}}, "starts_relaxed": {"by the learned potential": 31, "by DFT": 12}, "in_ωB97X-D3(BJ)": {"parts": [{"part": "Ru", "count": 1, "Hirshfeld_charge_e": -0.01, "Hirshfeld_spin": 1.99}, {"part": "Cl", "count": 1, "distances_Å": {"Ru–Cl": 2.41}, "Hirshfeld_charge_e": -0.54, "Hirshfeld_spin": 0.03}, {"part": "CO", "count": 1, "distances_Å": {"Ru–C": 1.801}, "Hirshfeld_charge_e": -0.46, "Hirshfeld_spin": -0.01}], "angles_degrees": {"C–Ru–Cl": [180]}, "zero_point_energy_eV": 0.236, "harmonic_wavenumbers_cm⁻¹": "66 69 282 453 456 574 1912", "atoms_Å": "Ru 0.000 0.000 0.000; Cl 1.515 -1.686 0.819; C -1.134 1.256 -0.618; O -1.876 2.076 -1.025"}}], "notes_on_the_results": {"doubts": ["ωB97M-V is 0.38 eV from CCSD(T) for RuCl(CO) → RuCl + CO (and over 0.35 eV for 1 more threshold), so the main value is unsure.", "The doublet of RuCl(CO) lies too close to its quartet to be sure of its spin.", "In the reference determinant of CCSD(T), Ru(CO)⁻ is a mixture of spins (⟨S²⟩ is 1.14, against 0.75 for a pure doublet), which makes CCSD(T) and B2GP-PLYP-D3(BJ) less sure."]}, "run_times": ["search over shapes, conformers and spins, with the learned potential OrbMol-v2, 2 runs (3 to 4 atoms): 12 to 34 s each on 4 vCPUs (AMD EPYC).", "ωB97X-D3(BJ) relaxations of a neutral species, with its vibrations, and its single points in four functionals and with spin–orbit coupling, and its ions at that structure, its Hartree–Fock orbitals and its dipole in small fields, in PySCF, 5 runs (1 to 4 atoms): 20 to 1,563 s each on 4 vCPUs (AMD EPYC).", "CCSD(T) in a quadruple-zeta basis, in PySCF, 6 runs (4 atoms): 308 to 823 s each on 16 vCPUs (AMD EPYC, Intel Xeon).", "search over the ions' shapes, conformers and spins, with the learned potential OrbMol-v2, 2 runs (3 to 4 atoms): 22 to 28 s each on 4 vCPUs (AMD EPYC).", "ωB97X-D3(BJ) relaxations of a cation, with its vibrations, and its single points in four functionals and with spin–orbit coupling, in PySCF, 5 runs (1 to 4 atoms): 14 to 611 s each on 4 vCPUs (AMD EPYC, Intel Xeon).", "ωB97X-D3(BJ) relaxations of an anion, with its vibrations, and its single points in four functionals and with spin–orbit coupling, in PySCF, 4 runs (1 to 4 atoms): 13 to 885 s each on 4 vCPUs (AMD EPYC).", "CCSD(T) in a quadruple-zeta basis, in PySCF, 6 runs (2 to 3 atoms): 70 to 345 s each on 8 vCPUs (AMD EPYC, Intel Xeon).", "CCSD(T) in a quadruple-zeta basis, in PySCF, 5 runs (1 to 2 atoms): 6 to 11 s each on 4 vCPUs (AMD EPYC).", "ωB97X-D3(BJ) relaxations of an anion, in PySCF (2 atoms): 14 s on 4 vCPUs (AMD EPYC)."]}